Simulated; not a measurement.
{"material": "HfO2 with Sc on 12.5% of the cation sites and compensating vacancies on 3.12% of the O sites, as a (001) film at +2% biaxial strain", "wanted": "its permittivity, stiffness and piezoelectric constants", "series": ["HfO2 with 2n Sc on cation sites and n anion vacancies, in a cell of 32 formula units, as a (001) film at +2% strain: the number n changes", "Fluorite oxides with 4 Sc on cation sites and 2 anion vacancies, in a cell of 32 formula units, as a (001) film at +2% strain: the host changes", "HfO2 with 4 X on cation sites and 2 anion vacancies, in a cell of 32 formula units, as a (001) film at +2% strain: the element X changes", "HfO2 with 4 Sc on cation sites and 2 anion vacancies, in a cell of 32 formula units, as a (001) film: the strain changes"], "method": "Plane-wave PAW DFT in our DFT code, at 0 K, in a neutral periodic cell of 32 formula units, Hf28Sc4O62, with a smooth cutoff centred at 570 eV (510 in HSE06). Structures were searched with the learned potential PET-MAD, and relaxed on the forces of r²SCAN+rVV10. The cations are in one fixed quasi-random arrangement. Vacancies and guest anions are on the lowest sites that a search of each stress-free phase found. The search for the tetragonal phase leans against forms in which Hf and Zr lose their eighth bond, so such a form can lie lower. The film is a bulk cell with no surfaces, whose plane is held at this strain from the same composition's stress-free polar phase (positive is tensile). It can stretch and shear out of that plane. The other phases are clamped to that plane, each in the lowest of the orientations that fit it best. One that wasn't found may last in an orientation that fits less well. Values in r²SCAN, PBEsol and LDA are each relaxed again in that functional, on its own lattice. Gaps are between the last filled and the first empty level on four k-points that include Γ, after a search for lower electronic states, and HSE06's are on the r²SCAN+rVV10 structures. Optical permittivities and Born charges are by perturbation theory, on k-points that our DFT code refines. The ions' harmonic response, the stiffness and the Berry phases are by finite differences on the k-point (¼, ¼, ¼).", "definitions": "Permittivities are relative and at fixed strain, stiffnesses are at fixed field, and piezoelectric constants are the proper ones. All are those of one domain, with no part from moving walls, hopping defects or a change of phase. Axes 1, 2 and 3 are x, y and z, which lie along or near each cell's a, b and c. In the polar phase a is the long axis, and c points along the polarisation as counted from the fluorite structure. The tetragonal phase has a cell like the fluorite's, and its fourfold axis is that of its largest shift, which is usually a. d33f is along the normal of the film, with the plane across it clamped. A mean is a third of the trace. Stiffnesses are the slopes of the stress in the strained state, and C13 is that of σ3. The effective polar frequency is that at which one vibration with all the Born charges' strength would give the ions' part of the permittivity. The shifts are means along axis 3, for a field or a strain along it, and linearity is tested only there. Coordinations are Hoppe's effective ones.", "known_errors": ["Mean errors of r²SCAN+rVV10 against measurements at room temperature, with marks that were set beforehand: monoclinic and polar fluorites' static permittivity, 17% on 4 values (mark 25%); bulk yttria-stabilised zirconia's static permittivity, 21% on 4 values (mark 20%) and 44% on 1 change with doping, which misses; doped tetragonal and cubic films' static permittivity, 41% on 6 values (mark 25%), which misses; yttria-stabilised zirconia's optical permittivity, 9% on 1 value (mark 10%).", "For HfO2 and its alloys alone, the sizes were off by these amounts: static permittivity −31 to +145% (8 values).", "For ZrO2 and its alloys alone, the sizes were off by these amounts: static permittivity −11 to +27% (6 values); optical permittivity +9% (1 value).", "Laboratories differ by up to about half on these permittivities. Stiffnesses, piezoelectric constants, strained films and uncompensated vacancies weren't checked against measurements.", "Against denser k-meshes, in one or two doped cells, the semilocal permittivities, stiffnesses and e33 moved by 0.2% at most, and the shears' e by under 2%, but the one k-point splits tetragonal HfO2's two equal principal values by up to 6%.", "In 16 polar cells VASP, along our DFT code's patterns of shifts, differed on average by 2.9% in the ions' part of ε33, 3.7% in e33 and 0.6% in C33.", "In 3 doped hafnias, the standard deviation between two or three quasi-random arrangements was 0 to 2% in the monoclinic phase's mean static permittivity, 1 to 5% in the polar one's, 18 to 39% in the tetragonal one's and 7 to 43% in e33.", "In 5 doped zirconias, the standard deviation between two or three quasi-random arrangements was 0 to 1% in the monoclinic phase's mean static permittivity, 1 to 10% in the polar one's, 2 to 7% in the tetragonal one's and 3 to 32% in e33."], "doubts": ["Some of these results are doubtful; see the notes after them."], "phases": {"polar orthorhombic (Pca2₁)": {"mean_static_permittivity": {"r²SCAN+rVV10": 23.9, "r²SCAN": 25.7, "PBEsol": 25.5, "LDA": 23.4}, "static_permittivity_normal_to_the_film": {"r²SCAN+rVV10": 26.3, "r²SCAN": 29.5, "PBEsol": 27.6, "LDA": 24.6}, "static_permittivity_11_22_33": {"r²SCAN+rVV10": [20.8, 24.5, 26.3], "r²SCAN": [21.5, 26.0, 29.5], "PBEsol": [22.5, 26.4, 27.6], "LDA": [21.2, 24.5, 24.6]}, "mean_optical_permittivity": {"r²SCAN+rVV10": 4.65, "r²SCAN": 4.62, "PBEsol": 5.05, "LDA": 5.08}, "e33_C_per_m2": {"r²SCAN+rVV10": -1.51, "r²SCAN": -1.53, "PBEsol": -1.37, "LDA": -1.44}, "e31_C_per_m2": {"r²SCAN+rVV10": -2.25, "r²SCAN": -2.97, "PBEsol": -2.13, "LDA": -1.49}, "e32_C_per_m2": {"r²SCAN+rVV10": -1.42, "r²SCAN": -1.65, "PBEsol": -1.32, "LDA": -1.14}, "e15_C_per_m2": {"r²SCAN+rVV10": -0.3, "r²SCAN": -0.35, "PBEsol": -0.29, "LDA": -0.2}, "e24_C_per_m2": {"r²SCAN+rVV10": 0.45, "r²SCAN": 0.43, "PBEsol": 0.46, "LDA": 0.5}, "d33f_pm_per_V": {"r²SCAN+rVV10": -4.19, "r²SCAN": -4.28, "PBEsol": -4.01, "LDA": -4.02}, "C11_C22_C33_GPa": {"r²SCAN+rVV10": [273, 364, 359], "r²SCAN": [229, 354, 354], "PBEsol": [257, 343, 339], "LDA": [314, 369, 357]}, "C23_C13_C12_GPa": {"r²SCAN+rVV10": [110, 80, 83], "r²SCAN": [105, 64, 64], "PBEsol": [104, 76, 78], "LDA": [116, 99, 105]}, "C44_C55_C66_GPa": {"r²SCAN+rVV10": [79, 62, 96], "r²SCAN": [77, 49, 89], "PBEsol": [74, 59, 90], "LDA": [79, 71, 101]}, "gap_eV": {"r²SCAN+rVV10": 4.35, "r²SCAN": 4.43, "PBEsol": 3.87, "LDA": 3.83, "HSE06": 5.46}, "lattice_constants_A": {"r²SCAN+rVV10": [5.309, 5.13, 4.998], "r²SCAN": [5.325, 5.141, 5.016], "PBEsol": [5.306, 5.128, 4.994], "LDA": [5.257, 5.086, 4.944]}, "what_explains_them_in_r²SCAN+rVV10": {"angles_deg": [89.2, 89.9, 90.0], "volume_per_cation_site_A3": 34.02, "density_g_per_cm3": 9.409, "by_element": {"Sc": {"coordination": 5.8, "bond_A": 2.132, "bader_charge_e": 2.12, "mean_born_charge_e": 3.92, "shift_against_O_pm_per_MV_per_cm": 1.18, "shift_against_O_pm_per_percent_of_strain": -1.14}, "Hf": {"coordination": 6.5, "bond_A": 2.137, "bader_charge_e": 2.73, "mean_born_charge_e": 5.14, "shift_against_O_pm_per_MV_per_cm": 0.93, "shift_against_O_pm_per_percent_of_strain": -1.04}, "O": {"coordination": 3.4, "bond_A": 2.137, "bader_charge_e": -1.37, "mean_born_charge_e": -2.57}}, "mean_stress_in_the_plane_GPa": 8.3, "anions'_mean_polar_shift_A": 0.23, "vacancies'_and_guest_anions'_sites": [{"what": "anion vacancy", "bonded_sites": ["Hf", "Hf", "Sc"], "nearest_dopant_A": 2.2, "nearest_vacancy_A": 3.0}, {"what": "anion vacancy", "bonded_sites": ["Hf", "Hf", "Sc"], "nearest_dopant_A": 2.1, "nearest_vacancy_A": 3.0}], "effective_polar_frequency_per_cm": 279, "ions'_part_of_the_permittivity_33": {"linear": 21.7, "between fields of ±1 MV/cm": 21.9}, "with_the_ions_clamped": {"e33_C_per_m2": 0.48, "C33_GPa": 422}, "ions'_part_of_e33_C_per_m2": {"linear": -1.99, "between strains of ±0.5%": -1.99}}}, "tetragonal (P4₂/nmc)": {"orientation": "It has its fourfold axis in the film's plane.", "mean_static_permittivity": {"r²SCAN+rVV10": 27.3, "LDA": 25.8}, "static_permittivity_normal_to_the_film": {"r²SCAN+rVV10": 30.5, "LDA": 27.4}, "static_permittivity's_principal_values": {"r²SCAN+rVV10": [17.7, 24.8, 39.2], "LDA": [18.6, 25.0, 33.9]}, "mean_optical_permittivity": {"r²SCAN+rVV10": 4.56, "LDA": 4.98}, "gap_eV": {"r²SCAN+rVV10": 4.54, "LDA": 4.1, "HSE06": 5.73}, "lattice_constants_A": {"r²SCAN+rVV10": [5.309, 5.13, 5.031], "LDA": [5.257, 5.086, 4.98]}, "share_of_Hf_and_Zr_with_eight_bonds_of_those_that_vacancies_allow": {"r²SCAN+rVV10": 0.19, "LDA": 0.19}, "no_value": {"r²SCAN": "It distorted past our own limits for counting it as that phase. It ended 0.51 Å rms from the pure tetragonal phase, with 4 atoms over 0.7 Å from its sites, and 18% of the way to the antipolar phase.", "PBEsol": "It distorted past our own limits for counting it as that phase. It ended 0.53 Å rms from the pure tetragonal phase, with 4 atoms over 0.7 Å from its sites, and 19% of the way to the antipolar phase."}, "what_explains_them_in_r²SCAN+rVV10": {"angles_deg": [88.7, 89.9, 90.0], "volume_per_cation_site_A3": 34.24, "density_g_per_cm3": 9.35, "by_element": {"Sc": {"coordination": 5.5, "bond_A": 2.124, "bader_charge_e": 2.12, "mean_born_charge_e": 3.84, "shift_against_O_pm_per_MV_per_cm": 1.17}, "Hf": {"coordination": 6.2, "bond_A": 2.12, "bader_charge_e": 2.72, "mean_born_charge_e": 5.09, "shift_against_O_pm_per_MV_per_cm": 1.18}, "O": {"coordination": 3.2, "bond_A": 2.124, "bader_charge_e": -1.37, "mean_born_charge_e": -2.55}}, "mean_stress_in_the_plane_GPa": 5.4, "anions'_mean_tetragonal_shift_along_a_b_c_A": [0.33, 0.01, 0.02], "vacancies'_and_guest_anions'_sites": [{"what": "anion vacancy", "bonded_sites": ["Hf", "Hf", "Hf", "Sc"], "nearest_dopant_A": 2.1, "nearest_vacancy_A": 5.7}, {"what": "anion vacancy", "bonded_sites": ["Hf", "Hf", "Sc", "Sc"], "nearest_dopant_A": 2.1, "nearest_vacancy_A": 5.7}], "effective_polar_frequency_per_cm": 253, "ions'_part_of_the_permittivity_33": {"linear": 25.9, "between fields of ±1 MV/cm": 26.5}}}, "monoclinic (P2₁/c)": {"orientation": "It has its long axis (when stress-free) in the film's plane and its twofold axis in the film's plane.", "mean_static_permittivity": {"r²SCAN+rVV10": 16.8, "r²SCAN": 17.3, "PBEsol": 17.8, "LDA": 16.9}, "static_permittivity_normal_to_the_film": {"r²SCAN+rVV10": 18.4, "r²SCAN": 18.8, "PBEsol": 19.5, "LDA": 18.6}, "static_permittivity's_principal_values": {"r²SCAN+rVV10": [14.6, 17.3, 18.5], "r²SCAN": [15.0, 17.8, 19.0], "PBEsol": [15.4, 18.3, 19.7], "LDA": [14.6, 17.4, 18.7]}, "mean_optical_permittivity": {"r²SCAN+rVV10": 4.49, "r²SCAN": 4.46, "PBEsol": 4.86, "LDA": 4.89}, "gap_eV": {"r²SCAN+rVV10": 3.92, "r²SCAN": 4.01, "PBEsol": 3.52, "LDA": 3.45, "HSE06": 5.07}, "lattice_constants_A": {"r²SCAN+rVV10": [5.309, 5.13, 5.122], "r²SCAN": [5.325, 5.141, 5.136], "PBEsol": [5.306, 5.128, 5.122], "LDA": [5.257, 5.086, 5.077]}, "what_explains_them_in_r²SCAN+rVV10": {"angles_deg": [89.4, 99.6, 90.0], "volume_per_cation_site_A3": 34.38, "density_g_per_cm3": 9.311, "by_element": {"Sc": {"coordination": 6.1, "bond_A": 2.118, "bader_charge_e": 2.11, "mean_born_charge_e": 3.86, "shift_against_O_pm_per_MV_per_cm": 0.54}, "Hf": {"coordination": 6.5, "bond_A": 2.119, "bader_charge_e": 2.72, "mean_born_charge_e": 5.07, "shift_against_O_pm_per_MV_per_cm": 0.54}, "O": {"coordination": 3.4, "bond_A": 2.12, "bader_charge_e": -1.36, "mean_born_charge_e": -2.54}}, "mean_stress_in_the_plane_GPa": 0.3, "vacancies'_and_guest_anions'_sites": [{"what": "anion vacancy", "bonded_sites": ["Hf", "Hf", "Sc"], "nearest_dopant_A": 2.0, "nearest_vacancy_A": 3.9}, {"what": "anion vacancy", "bonded_sites": ["Hf", "Hf", "Sc"], "nearest_dopant_A": 2.1, "nearest_vacancy_A": 3.9}], "effective_polar_frequency_per_cm": 347, "ions'_part_of_the_permittivity_33": {"linear": 13.8, "between fields of ±1 MV/cm": 13.8}}}}, "changes": {"from": "HfO2 with Sc on 12.5% of the cation sites and compensating vacancies on 3.12% of the O sites, as a (001) film at 0% biaxial strain", "the polar phase's static permittivity normal to the film": {"r²SCAN+rVV10": 2.5, "r²SCAN": 5.0, "PBEsol": 2.8, "LDA": 0.7, "methods_agree_on_the_sign": "yes"}, "the polar phase's e33, in C/m²": {"r²SCAN+rVV10": -0.57, "r²SCAN": -0.68, "PBEsol": -0.5, "LDA": -0.49, "methods_agree_on_the_sign": "yes"}, "the polar phase's d33 with its plane clamped, in pm/V": {"r²SCAN+rVV10": -1.84, "r²SCAN": -2.15, "PBEsol": -1.73, "LDA": -1.64, "methods_agree_on_the_sign": "yes"}, "the tetragonal phase's static permittivity normal to the film, with its fourfold axis in the film's plane": {"r²SCAN+rVV10": -1.2, "LDA": -5.4, "methods_agree_on_the_sign": "yes", "note": "In at least one method the other case's tetragonal cell is far from its pure phase."}}, "r²SCAN+rVV10_structure_of_the_polar_phase": {"cell_A": [[10.617, 0.0, 0.0], [0.0, 10.26, 0.0], [0.021, 0.14, 9.995]], "fractional_positions": {"Sc": "0.0042 0.9884 0.9883; 0.7735 0.4977 0.7481; 0.4821 0.4910 0.4975; 0.5059 0.2711 0.2584", "Hf": "0.9824 0.9933 0.4988; 0.0158 0.7564 0.7493; 0.0172 0.7633 0.2482; 0.9829 0.4932 0.0012; 0.9871 0.4951 0.4998; 0.0139 0.2560 0.7560; 0.0156 0.2571 0.2534; 0.7639 0.9910 0.7552; 0.7619 0.9796 0.2442; 0.7314 0.7498 0.9900; 0.7361 0.7559 0.5004; 0.7657 0.4908 0.2557; 0.7288 0.2765 0.0042; 0.7417 0.2735 0.5220; 0.4814 0.9754 0.9855; 0.4863 0.9941 0.5017; 0.5171 0.7464 0.7391; 0.5165 0.7542 0.2489; 0.4789 0.4922 0.0039; 0.5101 0.2587 0.7502; 0.2637 0.9910 0.7461; 0.2730 0.9943 0.2490; 0.2327 0.7542 0.9998; 0.2353 0.7579 0.4993; 0.2654 0.4913 0.7483; 0.2643 0.4925 0.2532; 0.2304 0.2582 0.0046; 0.2347 0.2598 0.5023", "O": "0.8630 0.8543 0.8732; 0.8874 0.8616 0.6253; 0.8687 0.8518 0.3751; 0.8862 0.8844 0.1243; 0.9358 0.5933 0.8253; 0.8220 0.5925 0.5666; 0.9351 0.5910 0.3175; 0.8163 0.5916 0.0741; 0.8627 0.3579 0.8805; 0.8909 0.3596 0.6293; 0.8662 0.3579 0.3812; 0.8816 0.3562 0.1301; 0.9206 0.0973 0.8339; 0.8174 0.0967 0.5798; 0.9108 0.0982 0.3224; 0.6103 0.8817 0.8650; 0.6388 0.8917 0.6206; 0.6204 0.9001 0.3689; 0.6365 0.8903 0.1126; 0.6802 0.6534 0.8207; 0.5696 0.6591 0.5649; 0.6836 0.6600 0.3192; 0.5625 0.6599 0.0689; 0.6006 0.3768 0.8885; 0.6401 0.3871 0.6427; 0.6245 0.3742 0.3825; 0.6275 0.4029 0.1291; 0.6690 0.1378 0.8655; 0.5760 0.1557 0.5758; 0.6840 0.1479 0.1623; 0.3640 0.8570 0.8758; 0.3857 0.8578 0.6250; 0.3676 0.8584 0.3741; 0.3884 0.8547 0.1233; 0.4321 0.5869 0.8213; 0.3180 0.5935 0.5727; 0.4325 0.5899 0.3144; 0.3123 0.5884 0.0709; 0.3573 0.3546 0.8765; 0.3838 0.3527 0.6273; 0.3608 0.3602 0.3780; 0.3809 0.3556 0.1266; 0.4291 0.0883 0.8181; 0.3196 0.0917 0.5700; 0.4428 0.0938 0.3238; 0.3363 0.0968 0.0721; 0.1186 0.8866 0.8692; 0.1364 0.8929 0.6209; 0.1137 0.8978 0.3720; 0.1462 0.8911 0.1244; 0.1835 0.6559 0.8215; 0.0686 0.6598 0.5714; 0.1815 0.6614 0.3213; 0.0624 0.6641 0.0696; 0.1110 0.3887 0.8780; 0.1362 0.3914 0.6269; 0.1145 0.3916 0.3768; 0.1320 0.3943 0.1275; 0.1774 0.1509 0.8294; 0.0670 0.1562 0.5755; 0.1819 0.1569 0.3221; 0.0628 0.1579 0.0782"}}, "notes_on_the_results": {"doubts": ["In every method the tetragonal cell has distorted with the cell's own period, and only 19% of the Hf and Zr that could have eight bonds keep them. That can halve its permittivity."]}, "run_times": ["one phase's search with PET-MAD, and its r²SCAN+rVV10 relaxations in our DFT code, 3 runs (94 atoms): 1,304 to 2,056 s each on 4 vCPUs (AMD EPYC).", "one phase's search with PET-MAD, and its r²SCAN+rVV10 relaxations in our DFT code, 3 runs (94 atoms): 1,780 to 2,663 s each on 8 vCPUs (AMD EPYC).", "one phase's r²SCAN+rVV10 relaxations in our DFT code as a clamped film, with starts and steps from PET-MAD, 3 runs (94 atoms): 162 to 793 s each on 8 vCPUs (AMD EPYC, Intel Xeon).", "r²SCAN+rVV10 relaxations and responses to fields and strains, for 3 phases, in our DFT code (94 atoms): 4,743 s on 16 vCPUs (AMD EPYC).", "the phases relaxed again in r²SCAN, in our DFT code, with steps from PET-MAD (94 atoms): 334 s on 8 vCPUs (AMD EPYC).", "r²SCAN relaxations and responses to fields and strains, for 2 phases, in our DFT code (94 atoms): 2,523 s on 16 vCPUs (AMD EPYC).", "the phases relaxed again in PBEsol, in our DFT code, with steps from PET-MAD (94 atoms): 230 s on 8 vCPUs (AMD EPYC).", "PBEsol relaxations and responses to fields and strains, for 2 phases, in our DFT code (94 atoms): 3,315 s on 16 vCPUs (Intel Xeon).", "the phases relaxed again in LDA, in our DFT code, with steps from PET-MAD (94 atoms): 178 s on 8 vCPUs (Intel Xeon).", "LDA relaxations and responses to fields and strains, for 3 phases, in our DFT code (94 atoms): 1,329 s on 16 vCPUs (AMD EPYC).", "HSE06 single points in our DFT code, with a search for lower electronic states (94 atoms): 30 s on one H100."]}